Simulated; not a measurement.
{"formula": "CsNiTc2O8", "space_group": "P-1", "property": "band gap", "method": {"name": "HSE06, without phonons or spin–orbit coupling", "program": "dft", "known_error": "In our tests HSE06 and r²SCAN disagreed on which magnets are half-metals, as on Co₂MnSi and Co₂FeSi, and we have no test of one spin's gap against measurement."}, "notes": ["HSE06 exaggerates a metal's splitting of the spins, and can make a half-metal of one that really has no such gap, or no moments.", "The calculation keeps the crystal's symmetry, so it could miss a gap that needs orbitals or charges to order, or atoms to pair.", "Spin–orbit coupling, which is left out, can open a gap in a partly filled 4d or 5d shell.", "An atomic sphere holds only a third to three quarters of a 4d or 5d ion's spin.", "The remaining notes are on the crystal's structure and ground state.", "r²SCAN+U can choose the wrong magnetic order, or give one to a crystal that really has none."], "caution": "The crystal's structure or ground state is in some doubt; see the notes after the results.", "structure": {"cell": {"a": 5.348, "b": 5.366, "c": 8.512, "alpha": 91.2, "beta": 90.32, "gamma": 119.65}, "sites": [["Cs", "1a", 0, 0, 0], ["Ni", "1b", 0, 0, 0.5], ["Tc", "2i", 0.3483, 0.6645, 0.7025], ["O", "2i", 0.0902, 0.7361, 0.6242], ["O", "2i", 0.2978, 0.3328, 0.6357], ["O", "2i", 0.3069, 0.062, 0.3412], ["O", "2i", 0.317, 0.6493, 0.9039]], "relaxed_in": "r²SCAN+U (U = 2.4 eV on Ni)", "starting_structure": "a calculated one from the Alexandria database"}, "values": {"band_gap_eV": 0.0, "gap_of_one_spin_eV": 4.18, "sizes_of_the_largest_moments_within_atomic_spheres_μB": {"Ni": 1.66, "Tc": 0.2}}, "ground_state": {"method": "r²SCAN+U", "program": "dft", "energy_above_hull_meV_per_atom": 61, "band_gap_eV": 0.0, "magnetic_order": "ferromagnetic", "kind_of_order_is_decided_in_this_method": false}, "notes_on_the_results": {"notes": ["The bands touch, cross or nearly do, so any gap is under 0.05 eV.", "The band edges aren't followed once the gap has closed, so how far the bands overlap or have crossed is unknown.", "It is a half-metal in HSE06: the majority spin has a gap of 4.18 eV, with the Fermi level about 3.2 eV above the gap's lower edge.", "In r²SCAN+U it is a half-metal too.", "The remaining notes are on the crystal's structure and ground state.", "The crystal's relaxation began in space group P-3 with 12 atoms in the primitive cell, and didn't keep that symmetry.", "The magnetic order is undecided, since the lowest states are too close to rank with confidence.", "The ground state's Fermi level lies about 0.2 eV above a gap of about 2.5 eV, with 1 electron between them for every 12 atoms.", "The crystal comes out as a metal with its U, which suits insulators: a U favours moments, and an order of charges or orbitals that would open a gap can be missed."]}, "run_times": {"this_property": ["HSE06 single point with band energies, 2 runs (12 atoms, 75 k-points, bands at 17 k-points, spin-polarised): 2.2 min each on 16 vCPUs (Intel Xeon).", "PBEsol+U single point, 2 runs (12 atoms, 18 k-points, spin-polarised): 5 to 10 s each on 4 vCPUs.", "PBEsol+U search for the lowest filling of the orbitals (12 atoms, 18 k-points, spin-polarised, light settings): 24 s on 4 vCPUs (AMD EPYC).", "Together these used 72 vCPU-minutes."]}}